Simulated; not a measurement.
{"property": "capture of carriers at a defect's level", "host": "β-Ga₂O₃", "formula": "Ga2O3", "space_group": "C2/m", "defect": "F on a site of O next to S on a site of O", "symbol": "F_O–S_O", "level": "(+3/+2)", "lies_on": "site 1 of O's 3 kinds (3 Ga at a mean 1.91 Å in the crystal) and site 1 of O's 3 kinds (3 Ga at a mean 1.91 Å in the crystal)", "series": ["Capture at the levels of F_O–S_O in β-Ga₂O₃", "Capture at the (+3/+2) level of F_O in β-Ga₂O₃, alone and with a neighbouring defect", "Capture at the (+3/+2) level of S_O in β-Ga₂O₃, alone and with a neighbouring defect"], "method": "Every value is calculated by DFT, and not measured, in our plane-wave PAW DFT code. Each is under its method's name: the screened hybrid HSE06; DD-r²SCAN, which is r²SCAN with a share of 1/ε∞ = 0.265 of unscreened exact exchange; the middle-range hybrid HISS; or plain r²SCAN, whose gap is too narrow. The cell has 170 sites, on r²SCAN's lattice, with one mean-value k-point and smooth cutoffs centred on 510 eV (HSE06 and HISS) and 570 eV (DD-r²SCAN and r²SCAN). Each charge's start came from a search of many sites, shapes and spins in r²SCAN and HSE06, on an earlier build. HSE06 relaxed those starts. To find two states that a downhill path joins, one charge's structure is then given the other charge and relaxed. Each method relaxed both states at those spins, and followed each along the line through the minima, with closed shells kept unpolarised. Lower electronic states were searched for at both minima's structures, and not at the other points. The points take a looser SCF tolerance than the default, which moved a test's energy by under 0.2 meV. Where the carrier leaves its orbital on the defect, the difference of the two curves is extended as a straight line. Levels have Kumagai and Oba's correction (Phys. Rev. B 89, 195205), and count from that method's own band edges. The ions beyond the cell are added, as a second vibration that a point charge displaces, to the relaxation energies, Huang–Rhys factors, light, barriers and cross-sections. Cross-sections follow Alkauskas, Yan and Van de Walle (Phys. Rev. B 90, 075202), on each method's anharmonic curves. All take HSE06's electron–phonon coupling with the bands within 26 meV of the edge, uncorrected for the cell's charge, and a point charge's Sommerfeld factor at HSE06's harmonic mean mass. That analysis is by our own code. There is no spin–orbit coupling, dispersion term, vibrational entropy or narrowing of the gap by vibrations.", "lab_check": {"result": "This kind missed most of the marks that were set before it was compared with measurements. Only its levels passed. The figures are HSE06's, mostly for Si, Ge and GaN, and no gate oxide or silicon nitride was checked.", "levels": "Passed in HSE06 and DD-r²SCAN, and missed in the other two. 55 of 57 were found, and missed by 0.13 eV on average (10% of the gap), and by up to 0.67. DD-r²SCAN's missed by 0.13, HISS's by 0.18 and r²SCAN's by 0.28. Differences within a host missed by 0.14 eV, which is 90% of their mean size, though those over 0.2 eV had the right sign in 93% of pairs. The only three in oxides (Ga₂O₃ and ZnO) were all about 0.4 eV too shallow (34 to 71% of their depth). HSE06's gaps of GaN and AlN are 8% too narrow, and the other hybrids' 5 to 16% too wide. Oxides' gaps may be further off.", "relaxation_energies": "Missed. 20 were too large by 0.17 eV on average (53% of the measured mean), as an offset and not a factor, and the other hybrids' were larger still. In GaN about 0.07 eV of that comes from how the measured ones are defined. Changes within a host were good to 28%, and those over 0.1 eV had the right sign in 96% of pairs. Ten phonon energies were 37% too low, largely as they leave out the ions beyond the cell.", "light": "Missed. All 16 energies were too low, by 0.45 eV on average (17%; DD-r²SCAN's missed by 12% and HISS's by 11%) and by up to 1.3 in ZnO, though changes over 0.2 eV within a host all had the right sign. Ten widths in GaN were within 11% on average, but their order was unreliable.", "cross_sections": "Missed badly. 30 of 44 got a value. The 16 that release under three times their relaxation energy were off by a median factor of 10, and by up to 10⁵. The other 14 were off by a median factor of about 6,000, and by up to 10¹⁰ or more, nearly all too low, as were all 7 at attractive centres.", "barriers": "Missed. The cross-sections' own had a value for only 11, which missed by 0.02 eV on average, or as much as their size. Of the 16 classical barriers on the curves, 8 were under 0.1 eV, and the rest were 0.12 to 2.3 eV. So a high barrier or a small cross-section here doesn't show that the real capture is slow."}, "known_error": "A random sample, of 69 levels of 25 defects, was repeated in HSE06 in a cell about twice as large, at one k-point. In gaps over 2 eV the levels moved by 0.3% of the gap on average, the relaxation energies by 1.5% of their mean and the barriers by 5% of theirs. In narrower gaps those were 1.3%, 7% and 27%, the last mostly in a few cases. Cross-sections typically moved under twofold, but at worst by over 10⁵ (in Ge). By the later, fuller set of those repeats, about one in nine distances between the minima, and one in seven Huang–Rhys factors, moved by 10% or more. Searching 26 crossings in all coordinates changed their barriers by about 20% of their mean, and lowered 5 by over 0.1 eV. In a small cell, VASP's HSE06 repeated 172 sums of the two relaxation energies to 0.3% of their mean in the wider gaps, and to 0.5% in the narrower. In one more it ended in another electronic state, and was 55% higher. A barrier that rests on an extended curve is rough. Searching 61 defects again, with three times the random moves, found a lower state at 7 of their 183 stable charges (4%).", "definitions": "Q is the mass-weighted distance along the straight line from the higher charge's minimum (x = 0) to the lower's (x = 1). A charge's relaxation energy is its energy at the other's structure above its own minimum. Its phonon energy is from the cell's curvature along Q about that minimum, and its Huang–Rhys factor counts the phonons in its relaxation. A barrier on the curves is the least classical energy at which the two states meet, with the carrier at its band's edge. Tunnelling or a crossing off the line can make a real activation energy far lower, and a repulsive centre's field adds to it. Marcus's is (released − λ)²/4λ, for the mean relaxation energy λ, where the two are within twofold. A capture is inverted if it releases more than the final charge's relaxation energy. Light's energies are vertical ones, between the level and that band's edge. They're given where they lie in the gap and both charges keep the carrier on the defect, and don't show that it glows. A width is at half height, for a Gaussian. It takes one vibration along the line for all those in the cell, and so is narrower than they would give wherever soft and stiff ones both take part. A cross-section is for direct capture by many phonons alone, into one final structure, and is the coefficient over √(3kT/m), with the density-of-states mass. It leaves out capture through excited or hydrogen-like states, other vibrations, Auger capture and light, so a real one can be far larger. The carrier is taken to be in its band, though many oxides trap holes by themselves. A host's atom between the sites, with an empty site beside it, has sometimes just swung aside by about 1 Å, with its bonds whole. A small v is a vacancy.", "notes_with_values_in_HSE06_unless_they_name_another_method": ["In this host HSE06 traps a hole with no defect, about 0.24 eV from its band's edge. So a defect binds one only by as much as its level is deeper than that.", "Some of these results are doubtful; see the notes after them."], "band_gap_eV": {"HSE06": 4.21, "DD-r²SCAN": 5.54, "HISS": 5.39, "r²SCAN": 3.02}, "level_above_valence_band_eV": {"HSE06": 1.83, "DD-r²SCAN": 2.42, "HISS": 2.52, "r²SCAN": 0.66}, "distance_between_the_minima_u½Å": {"HSE06": 6.49, "DD-r²SCAN": 6.18, "HISS": 6.24, "r²SCAN": 5.87}, "longest_move_of_an_atom_Å": {"HSE06": 0.91, "DD-r²SCAN": 0.86, "HISS": 0.86, "r²SCAN": 0.84}, "part_of_each_relaxation_energy_from_ions_beyond_the_cell_eV": 0.3, "states": [{"charge": 3, "net_spin_μB": 0, "structure_in_HSE06": "One F lies on a 3-fold site of O, with 3 Ga at 1.92 to 2.22 Å. One S lies 0.64 Å from a 3-fold site of O, with 1 O at 1.66 Å and 3 Ga at 2.25 to 2.69 Å. Those two atoms are 3.32 Å apart. Of the host's other atoms, these have drawn apart: O–Ga from 1.94 to 2.99 Å.", "relaxation_energy_eV": {"HSE06": 2.68, "DD-r²SCAN": 3.16, "HISS": 3.54, "r²SCAN": 1.73}, "phonon_energy_meV": {"HSE06": 59, "DD-r²SCAN": 67, "HISS": 71, "r²SCAN": 60}, "Huang_Rhys_factor": {"HSE06": 44.0, "DD-r²SCAN": 46.0, "HISS": 50.0, "r²SCAN": 28.0}}, {"charge": 2, "net_spin_μB": 1, "structure_in_HSE06": "One F lies on a 3-fold site of O, with 3 Ga at 1.91 to 2.30 Å. One S lies 0.48 Å from a 3-fold site of O, with 3 Ga at 2.23 to 2.51 Å and 3 O at 2.51 to 2.86 Å. Those two atoms are 3.03 Å apart.", "relaxation_is_a_rough_one_from_an_extended_curve_in": "HSE06, DD-r²SCAN, HISS and r²SCAN", "relaxation_energy_eV": {"HSE06": 2.55, "DD-r²SCAN": 2.85, "HISS": 2.92, "r²SCAN": 2.52}, "phonon_energy_meV": {"HSE06": 41, "DD-r²SCAN": 37, "HISS": 38, "r²SCAN": 37}, "Huang_Rhys_factor": {"HSE06": 59.0, "DD-r²SCAN": 72.0, "HISS": 73.0, "r²SCAN": 64.0}}], "electron_capture": {"reaction": "F_O–S_O(+3) + e⁻ → F_O–S_O(+2)", "centre": "attractive", "energy_released_eV": {"HSE06": 2.38, "DD-r²SCAN": 3.12, "HISS": 2.87, "r²SCAN": 2.36}, "barrier_rests_on_an_extended_curve_in": "HSE06, DD-r²SCAN, HISS and r²SCAN", "barrier_on_the_curves_eV": {"HSE06": 0.01, "DD-r²SCAN": 0.01, "HISS": 0.0, "r²SCAN": 0.01}, "Marcus's_barrier_eV": {"HSE06": 0.01, "DD-r²SCAN": 0.0, "HISS": 0.01, "r²SCAN": 0.01}, "no_cross_section": "No usable electron–phonon coupling was obtained."}, "hole_capture": {"reaction": "F_O–S_O(+2) + h⁺ → F_O–S_O(+3)", "centre": "repulsive", "energy_released_eV": {"HSE06": 1.83, "DD-r²SCAN": 2.42, "HISS": 2.52, "r²SCAN": 0.66}, "Marcus's_barrier_eV": {"HSE06": 0.06, "DD-r²SCAN": 0.03, "HISS": 0.04, "r²SCAN": 0.25}, "no_cross_section": "No usable electron–phonon coupling was obtained."}, "agreement_between_methods": {"the_level_lies": {"in the gap's lower half": "HSE06, DD-r²SCAN, HISS and r²SCAN"}, "the_lower_barrier_on_the_curves_is": {"the electron's": "HSE06, DD-r²SCAN, HISS and r²SCAN"}, "the_electron's_capture_is": {"not inverted": "HSE06, HISS and r²SCAN", "inverted": "DD-r²SCAN"}, "the_hole's_capture_is": {"not inverted": "HSE06, DD-r²SCAN, HISS and r²SCAN"}, "range_of_λ_among_the_hybrids_as_percent_of_its_mean": 21}, "atoms_in_HSE06": {"orbital_that_takes_the_carrier": "By Löwdin's projections at x = 0.5 and one k-point, which can make like atoms differ, it has 46% on S1 (mostly p) and 27% on O1 (mostly p), and 3% on the half of the atoms that is furthest from the defect.", "bonds_and_near_distances_that_change_most_Å_from_+3_to_+2": ["O1–S1 1.663 → 2.859", "O1–Ga9 2.992 → 1.934", "Ga3–S1 2.687 → 2.309", "S1–O2 2.84 → 2.51", "Ga7–O1 2.221 → 1.936", "Ga8–O2 1.919 → 2.074", "Ga9–O3 1.911 → 2.060"], "columns": "atom | place at x = 0, in Å from the defect's middle | move to x = 1, in Å | moments at x = 0 and 1, in μB | Bader charges likewise", "nearest_atoms": ["F1 | 0.25 -1.64 -0.10 | 0.03 -0.12 0.02 | 0.00 0.00 | -0.80 -0.81", "S1 | -0.25 1.64 0.10 | 0.10 -0.39 -0.10 | 0.00 0.49 | 0.01 -0.65", "O1 | -1.66 2.39 0.57 | -0.54 0.56 0.47 | 0.00 0.01 | -1.24 -1.33", "Ga1 | 0.76 -1.62 1.75 | 0.04 -0.04 0.00 | 0.00 0.00 | 2.02 2.02", "Ga2 | 0.64 -3.30 -1.50 | 0.01 0.01 0.02 | 0.00 0.00 | 2.06 2.07", "Ga3 | 0.65 -0.15 -1.70 | 0.06 0.02 0.05 | 0.00 0.01 | 2.00 1.96", "Ga4 | 0.89 1.46 2.03 | -0.02 -0.06 -0.05 | 0.00 0.01 | 1.88 1.88", "Ga5 | 0.65 3.12 -1.50 | -0.05 -0.04 -0.02 | 0.00 0.04 | 1.97 1.98", "O2 | -2.19 -0.20 1.06 | 0.10 0.16 -0.10 | 0.00 0.28 | -1.33 -1.19", "Ga6 | -2.67 2.87 -1.02 | 0.06 0.07 0.27 | 0.00 0.00 | 1.98 1.98", "Ga7 | -2.51 1.26 2.29 | -0.01 0.19 -0.05 | 0.00 0.00 | 2.05 2.06", "Ga8 | -2.52 -1.70 2.21 | 0.03 0.06 0.01 | 0.00 0.01 | 2.06 2.05", "Ga9 | -2.54 4.60 2.38 | 0.03 -0.14 -0.19 | 0.00 0.00 | 2.02 2.05", "O3 | -2.68 6.02 3.66 | 0.01 -0.05 -0.07 | 0.00 0.00 | -1.35 -1.34"]}, "curves_in_HSE06": {"columns": "x | Q in u½Å | the cell's energy in eV above its own minimum, of F_O–S_O(+3) | of F_O–S_O(+2). Brackets mark a point that the curve leaves out, as one charge's electrons are changing their state there or before it, and a dash one that wasn't obtained.", "points": ["-0.31 | -2.01 | 2.658 | (4.873)", "-0.24 | -1.58 | 1.448 | (3.660)", "-0.17 | -1.12 | 0.635 | (2.840)", "-0.11 | -0.72 | 0.234 | (2.421)", "0.00 | 0.00 | 0.000 | (2.040)", "0.12 | 0.81 | 0.196 | 1.554", "0.25 | 1.62 | 0.643 | 1.058", "0.38 | 2.43 | 1.191 | 0.705", "0.50 | 3.24 | 1.725 | 0.497", "0.62 | 4.06 | 2.136 | 0.390", "0.75 | 4.87 | 2.344 | 0.288", "0.88 | 5.68 | 2.376 | 0.104", "1.00 | 6.49 | 2.387 | 0.000", "1.15 | 7.49 | 2.685 | 0.253", "1.23 | 7.98 | 3.069 | 0.633", "1.32 | 8.59 | 3.882 | 1.450", "1.41 | 9.15 | 5.088 | 2.665"]}, "host_crystal": {"primitive_cell_Å": ["0.0000 3.0398 0.0000", "-1.3888 0.0000 5.6410", "6.1283 -1.5199 0.0022"], "supercell_matrix": [[-2, -2, -1], [-4, 1, 0], [1, -1, -2]], "nearest_image_Å": 12.6, "means_over_directions_in_r²SCAN": {"optical_permittivity": 3.78, "static_permittivity": 11.0, "mean_longitudinal_optical_phonon_meV": 80}, "masses_of_one_band_and_valley_in_HSE06": {"electron": {"density_of_states": 0.27, "harmonic_mean": 0.27}, "hole": {"density_of_states": 3.7, "harmonic_mean": 3.6}}}, "notes_on_the_results": {"notes_with_values_in_HSE06_unless_they_name_another_method": ["At the other charge's structure F_O–S_O(+3) has a lower electronic state than the one whose values are given: by 0.18 eV in HSE06 (net spin 2 μB), 0.42 eV in DD-r²SCAN (net spin 2 μB), 0.45 eV in HISS (net spin 2 μB) and 0.13 eV in r²SCAN (net spin 2 μB).", "F_O–S_O(+2) is never the lowest charge (a negative U), by at least 0.57 eV: +3 and +1 are equal at 1.26 eV from the valence band's edge.", "In the search for starts this pair at +3 and +2 lay above its separated parts at every Fermi level, so there it isn't bound, and would last only while they can't move.", "In HSE06, DD-r²SCAN, HISS and r²SCAN an atom moves by over 0.6 Å, so one straight vibration describes the change only roughly.", "In HISS an atom ended over 0.25 Å from its start, so the values are for another structure than HSE06's.", "In r²SCAN the relaxation energy of F_O–S_O(+3) is from a calculated point that the curves leave out, where the carrier has partly spread. The extended curve passes above it, at 2.20 eV, since the spreading lowers that point and the extension can overshoot."]}, "run_times": ["HSE06 relaxation and search for lower electronic states in our DFT code, 3 runs (170 atoms): 28 to 51 s each on one H100.", "HSE06 in our DFT code: both charges' relaxations, the points of both curves, and the searches for lower electronic states (170 atoms): 302 s on one H100.", "HSE06 relaxation of the perfect supercell, and band edges in the primitive cell, in our DFT code (170 atoms): 19 s on one H200.", "HSE06 electron–phonon couplings with the band edges in our DFT code (170 atoms): 69 s on one H100.", "DD-r²SCAN in our DFT code: both charges' relaxations, the points of both curves, and the searches for lower electronic states (170 atoms): 487 s on one H100.", "DD-r²SCAN relaxation of the perfect supercell, and band edges in the primitive cell, in our DFT code (170 atoms): 23 s on one H200.", "HISS in our DFT code: both charges' relaxations, the points of both curves, and the searches for lower electronic states (170 atoms): 404 s on one H100.", "HISS relaxation of the perfect supercell, and band edges in the primitive cell, in our DFT code (170 atoms): 51 s on one H200.", "r²SCAN in our DFT code: both charges' relaxations, the points of both curves, and the searches for lower electronic states (170 atoms): 1,808 s on 32 vCPUs (AMD EPYC 9755).", "r²SCAN relaxation of the perfect supercell, and band edges in the primitive cell, in our DFT code (170 atoms): 30 s on 32 vCPUs (AMD EPYC)."]}